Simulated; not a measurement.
{"formula": "Ca2AgSi3", "space_group": "Fmmm", "property": "orbital make-up of the electronic states", "method": {"name": "r²SCAN, with Löwdin's projections of the states", "program": "our DFT code", "known_error": "In our tests on 61 crystals, our DFT code and VASP agreed within 0.05 eV on a centre and 1 point on a share nine times in ten, but another choice of orbitals often changes a share by 10 to 60% of itself, and typically moves a centre by 0.1 eV, or by 0.3 for an early metal's d and 0.7 for a metal's p."}, "notes": ["Our DFT code projects the states on free atoms' orbitals, made orthogonal by Löwdin's method, and our own script averages over energy, so counts and shares are approximate.", "A shell's centre is the mean energy of the middle 80% of its filled states, over all its element's atoms, and its marks are the means around their 10% and 90% points. Its count includes its share of the bonds, so a formally empty shell has one too.", "Energies are from the Fermi level, and states are counted down to −12 eV, or −17 for Si 3p. A shell may have gaps between its marks, so its centre is a mean and needn't be a level. Weight in a distant band can pull a mark far out, and the centre too.", "Densities of states are of both spins, and are converged to about 5%, except beside narrow peaks and in dips. Those at the Fermi level are averaged over about 0.1 eV, so beside a steep edge they take in its tail.", "The rest of the states lies in shells that aren't named, such as most elements' outer s, or in no orbital, as between the atoms. Most metals' empty p shells aren't projected on, so their neighbours' counts and shares take in part of that weight.", "The empty d shell of Ca is projected on for the shares, and not for the counts.", "The d shell of Ca is wide enough to take in part of the neighbours' states, so its weight at the Fermi level can be too high."], "structure": {"cell": {"a": 8.295, "b": 8.657, "c": 14.352}, "sites": [["Ca", "8f", 0.25, 0.25, 0.25], ["Ca", "8h", 0, 0.2473, 0], ["Ag", "8i", 0, 0, 0.3334], ["Si", "8i", 0, 0, 0.162], ["Si", "16n", 0.244, 0, 0.0809]], "relaxed_in": "r²SCAN", "starting_structure": "a measured one from the Crystallography Open Database"}, "values": {"filled_shells": {"Ag 4d": {"electrons_per_atom": 9.8, "centre_eV": -5.88, "lower_mark_eV": -6.7, "upper_mark_eV": -4.8}, "Si 3p": {"electrons_per_atom": 3.5, "centre_eV": -3.18, "lower_mark_eV": -7.3, "upper_mark_eV": -0.9}}, "states_at_the_fermi_level_per_eV_per_atom": 0.13, "mean_states_per_eV_per_atom_in_ranges_from_the_fermi_level": {"−1.5 to 0 eV": 0.32, "−0.3 to 0 eV": 0.14, "0 to 0.3 eV": 0.16, "0 to 1.5 eV": 0.31}, "shares_at_the_fermi_level_percent": {"Si 3p": 45, "Ca 3d": 39, "Ag 4d": 2, "the rest": 15}, "states_at_the_fermi_level_per_eV_per_atom_of_its_element": {"Ca 3d": 0.15, "Ag 4d": 0.012, "Si 3p": 0.11}}, "ground_state": {"method": "r²SCAN", "program": "our DFT code", "energy_above_hull_meV_per_atom": 0, "magnetic_order": "none"}, "notes_on_the_results": {"notes": ["Within 1.5 eV of the Fermi level the density of states, per eV and atom and averaged over about 0.1 eV, is highest (0.52) at −1.05 eV. Within 1.5 eV of the Fermi level it is lowest (0.13) at the Fermi level."]}, "run_times": {"this_property": ["Our DFT code, r²SCAN single point with density of states, 2 runs (12 atoms, 7×7×7 k-mesh, 12×12×12 k-mesh for the density of states): 17 to 48 s each on 16 vCPUs (AMD EPYC).", "Of these, the runs added for the analysis of the shells used 13 vCPU-minutes.", "Of these, the runs added for the analysis of the Fermi level used 4.5 vCPU-minutes."]}}